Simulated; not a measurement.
{"formula": "CuMg(SeO4)2", "space_group": "P2_1/c", "property": "relaxed structure and formation energy", "method": {"name": "r²SCAN+U (U = 3 eV on Cu)", "program": "dft", "known_error": "On oxides, oxysalts and halides of mono- and divalent Cu in our tests, each left out of the fit of its elements' energies, it missed measured formation enthalpies by 0.02 eV per atom on average. Its competing phases and elements may have used any of our builds. Put on one zero, their energies agreed within 0.13 meV per atom in nine of ten, but about one magnetic run in fifty ended in another state."}, "notes": ["A learned potential took the relaxation's first steps, and DFT finished it. No distortion of lower symmetry was looked for, except any that an order of spins or orbitals brings, so the crystal may be unstable against one.", "The energies of the metals with a U, and of O₂, F₂ and Cl₂, each have a shift that is fitted to measured formation enthalpies.", "A label such as O1 counts that element's sites, in the structure's order.", "Our list of phases has no other structure of this formula, so none was compared.", "In our tests on ten oxides and oxychlorides of divalent Cu, the gap in r²SCAN with a U missed measured ones by 0.4 eV on average, and was from 1.0 too narrow to 0.4 too wide.", "r²SCAN+U can choose the wrong magnetic order, or give one to a crystal that really has none."], "caution": "Some of these results are doubtful; see the notes after them.", "structure": {"cell": {"a": 5.01, "b": 8.857, "c": 8.077, "beta": 122.76}, "sites": [["Cu", "2a", 0, 0, 0], ["Mg", "2d", 0.5, 0, 0.5], ["Se", "4e", 0.1886, 0.1833, 0.7274], ["O", "4e", 0.1497, 0.6346, 0.9667], ["O", "4e", 0.1798, 0.1276, 0.2447], ["O", "4e", 0.2486, 0.1216, 0.937], ["O", "4e", 0.4874, 0.1281, 0.714]], "relaxed_in": "r²SCAN+U (U = 3 eV on Cu)", "before_relaxation": {"source": "a guess, made by putting other elements into another crystal's structure, and relaxing or resizing it with learned potentials", "space_group": "P2_1/c", "cell": {"a": 5.052, "b": 8.861, "c": 8.066, "beta": 122.19}, "sites": [["Cu", "2a", 0, 0, 0], ["Mg", "2d", 0.5, 0, 0.5], ["Se", "4e", 0.1816, 0.1849, 0.7253], ["O", "4e", 0.1544, 0.6366, 0.9651], ["O", "4e", 0.176, 0.1249, 0.2425], ["O", "4e", 0.2383, 0.127, 0.9369], ["O", "4e", 0.4738, 0.1284, 0.7086]]}}, "values": {"formation_energy_eV_per_atom": -1.242, "energy_above_hull_meV_per_atom": 0, "band_gap_eV": 2.5, "gap_is_direct": false, "least_direct_gap_eV": 2.56, "density_g_per_cm3": 4.12, "volume_Å3_per_atom": 12.56, "magnetic_order": "antiferromagnetic", "kind_of_order_is_decided_in_this_method": true, "net_moment_μB_per_formula_unit": 0.0, "dimensions_of_bonding": 3, "is_polar": false, "nearest_neighbours_Å": {"Se–O": 1.62, "Cu–O": 1.91, "Mg–O": 2.02}, "neighbours": {"Cu": "6 O (2 at 1.91, 2 at 2.02 and 2 at 2.61 Å)", "Mg": "6 O (2 at 2.02, 2 at 2.10 and 2 at 2.13 Å) [MgO₆ octahedron, angles 80 to 100°]", "Se": "4 O at 1.62 to 1.68 Å [SeO₄ tetrahedron, angles 104 to 115°]", "O1": "1 Se at 1.62 Å and 1 Mg at 2.02 Å", "O2": "1 Se at 1.68 Å, 1 Cu at 2.02 Å and 1 Mg at 2.13 Å", "O3": "1 Se at 1.64 Å and 1 Cu at 1.91 Å (Se–O–Cu 133°)", "O4": "1 Se at 1.63 Å, 1 Mg at 2.10 Å and 1 Cu at 2.61 Å"}, "shortest_distances_of_other_pairs_Å": {"Cu–Mg": 3.41}, "lowest_mixture_of_other_formulas": [{"formula": "CuSeO4", "space_group": "Pnma", "share_of_atoms": 0.5, "formation_energy_eV_per_atom": -0.8, "structure_is_from": "the Materials Project"}, {"formula": "MgSeO4", "space_group": "Cmcm", "share_of_atoms": 0.5, "formation_energy_eV_per_atom": -1.665, "structure_is_from": "the Materials Project"}], "energy_above_that_mixture_meV_per_atom": -10}, "notes_on_the_results": {"notes": ["The hull is built from a list of measured and predicted phases of these elements, in the same method. Most of those were relaxed by a learned potential and then loosely by DFT, which in a few left the potential's cell as it was. Where a further search of such a phase's structure and magnetic order ended lower and lowers the hull, that result counts.", "The formation energy is relative to Cu's fitted energy, hcp Mg, trigonal Se and O₂'s fitted energy.", "The relaxed crystal is itself among the listed phases, one built by analogy with a form of CuMgS₂O₈.", "Occupations of the d shells' natural orbitals, out of 1 for each spin, with U = 3 eV on Cu: Cu, majority 1.00 × 2, 0.99 × 2, 0.98 and minority 1.00 × 2, 0.99 × 2, 0.28.", "The electrons with a U may settle in several states, and this is the lowest that a search found in this cell.", "The band gap is indirect, from the zone-boundary point k = (0.5, 0, 0) to a point near k = (0.27, 0.47, −0.5). The least direct gap lies at the zone-boundary point k = (0.5, 0.5, −0.5). Here k is in the reciprocal axes of the conventional cell."]}, "run_times": {"relaxation_and_ground_state": ["The learned potential PET-MAD, first guess at the structure, which DFT may not use (24 atoms): 11 s on 4 vCPUs (Intel Xeon).", "r²SCAN+U single point, 14 runs (spin-polarised): from 8 s (24 atoms, 36 k-points, light settings) to 43 s (24 atoms, 144 k-points) on 16 vCPUs (AMD EPYC), summing to 4.8 min.", "r²SCAN+U single point, 2 runs (24 atoms, light settings): 15 s (36 k-points) and 26 s (32 k-points, spin-polarised) on 4 vCPUs (AMD EPYC).", "r²SCAN+U search for the lowest filling of the orbitals, 2 runs (24 atoms, 12 k-points, spin-polarised, light settings): 21 to 61 s each on 4 vCPUs (AMD EPYC).", "r²SCAN+U relaxation (24 atoms, 36 k-points, spin-polarised, 7 steps): 23 s on 16 vCPUs (AMD EPYC).", "r²SCAN+U single point with band energies, 3 runs (24 atoms, 144 k-points, spin-polarised): from 39 s (bands at 30 k-points) to 57 s (bands at 75 k-points) on 16 vCPUs (AMD EPYC), summing to 2.5 min.", "Together these used 2.2 vCPU-hours."]}}